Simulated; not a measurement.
{"formula": "Ga2Te5", "space_group": "C2/m", "property": "phonon spectrum", "method": {"name": "harmonic phonons by finite displacements in r²SCAN+rVV10", "program": "The DFT code for the forces and phonopy 4.13 for the interpolation, with our own scripts for the force constants and sums", "known_error": "In our tests of r²SCAN on insulators without moments, the highest optical frequency at Γ, without any longitudinal shift, was typically 1.3% from the measured one (91 crystals) and the entropy at 298 K 1.2% (62), with nine in ten within about 6 and 4%, but one soft polar mode was 30% too low."}, "notes": ["The force constants are from frozen waves at 14 distinct wavevectors, on a superlattice that is at least 16 Å across.", "The LO–TO splitting is from Born charges and ε∞ found by perturbation theory with r²SCAN.", "The sums over the modes are given whether or not the crystal survives to each temperature, and leave out anharmonicity and thermal expansion.", "An instability between the calculated wavevectors could be missed, as could a weak one to a uniform strain.", "The Debye temperature is that of a Debye spectrum with the same mean frequency, and can lie far from the usual one, which rests on the sound waves.", "The dispersion's lines are in the reciprocal axes of the conventional cell, and run from Γ up to the wave that doubles the primitive cell. A point with * is interpolated, which is least sure for the lowest branches, and can make a real mode imaginary. At ζ = 0 the longitudinal modes have their shift for that direction.", "Wavevectors q are in the reciprocal axes of the conventional cell.", "The values leave out spin–orbit coupling.", "The remaining notes are on the crystal's structure and ground state.", "Without spin–orbit coupling, a narrow gap in r²SCAN+rVV10 of a compound of Sb, Te, Hg or Tl can be too wide as well as too narrow."], "caution": "The crystal's structure or ground state is in some doubt; see the notes after the results.", "structure": {"cell": {"a": 13.363, "b": 4.172, "c": 9.955, "beta": 126.14}, "sites": [["Ga", "4i", 0.3773, 0, 0.5954], ["Te", "2a", 0, 0, 0], ["Te", "4i", 0.1819, 0, 0.6084], ["Te", "4i", 0.4085, 0, 0.1226]], "relaxed_in": "r²SCAN+rVV10", "starting_structure": "a calculated one from the Alexandria database"}, "values": {"has_imaginary_modes": false, "highest_frequency_cm-1": 253, "optical_frequencies_at_gamma_cm-1": [44, 47, 50, 64, 66, 85, 90, 103, 116, 118, 137, 143, 161, 163, 166, 203, 232, 250], "frequencies_at_zone_boundary_cm-1": {"q = (1, 0, 1/2)": [18, 24, 34, 41, 45, 47, 65, 65, 80, 90, 100, 116, 120, 137, 146, 157, 162, 167, 210, 234, 253], "q = (1, 0, 0)": [23, 31, 32, 36, 41, 56, 62, 68, 77, 99, 100, 114, 116, 138, 148, 157, 162, 167, 210, 238, 248], "q = (0, 0, 1/2)": [26, 32, 33, 34, 39, 52, 66, 67, 77, 97, 103, 113, 118, 137, 152, 161, 163, 166, 201, 243, 251], "q = (1/2, 1/2, 0)": [37, 51, 54, 57, 62, 72, 75, 82, 87, 99, 104, 107, 124, 131, 131, 155, 157, 194, 198, 232, 232], "q = (1/2, 1/2, 1/2)": [39, 53, 57, 59, 60, 68, 76, 81, 85, 98, 105, 108, 126, 130, 133, 156, 156, 194, 198, 232, 233]}, "dispersion_cm-1": {"(ζ, 0, 0)": {"ζ = 0": [0, 0, 0, 44, 47, 50, 64, 66, 85, 91, 103, 116, 121, 137, 143, 161, 163, 166, 206, 238, 250], "ζ = 1/4*": [10, 11, 19, 44, 45, 51, 63, 66, 81, 93, 102, 116, 121, 137, 144, 160, 163, 167, 206, 238, 250], "ζ = 1/2": [18, 21, 32, 42, 43, 51, 62, 67, 78, 95, 101, 115, 119, 137, 146, 159, 163, 167, 208, 238, 250], "ζ = 3/4*": [22, 28, 33, 39, 41, 54, 62, 67, 77, 98, 100, 115, 117, 138, 147, 157, 162, 167, 210, 238, 249], "ζ = 1": [23, 31, 32, 36, 41, 56, 62, 68, 77, 99, 100, 114, 116, 138, 148, 157, 162, 167, 210, 238, 248]}, "(0, ζ, 0)": {"ζ = 0": [0, 0, 0, 46, 47, 50, 66, 85, 90, 103, 111, 116, 117, 137, 143, 161, 166, 181, 203, 232, 250], "ζ = 1/4*": [29, 37, 45, 48, 63, 72, 82, 82, 94, 99, 107, 111, 117, 122, 134, 155, 163, 189, 199, 228, 240], "ζ = 1/2": [37, 51, 53, 60, 64, 73, 74, 80, 85, 99, 104, 106, 124, 130, 133, 154, 157, 193, 198, 232, 233], "ζ = 3/4*": [37, 43, 46, 51, 60, 62, 79, 90, 93, 101, 107, 111, 114, 118, 133, 152, 165, 181, 205, 229, 240], "ζ = 1": [23, 31, 32, 36, 41, 56, 62, 68, 77, 99, 100, 114, 116, 138, 148, 157, 162, 167, 210, 238, 248]}, "(0, 0, ζ)": {"ζ = 0": [0, 0, 0, 44, 47, 50, 64, 66, 85, 91, 103, 116, 120, 137, 150, 161, 163, 166, 203, 243, 250], "ζ = 1/8*": [9, 11, 11, 44, 45, 52, 64, 66, 84, 92, 103, 116, 120, 137, 150, 161, 163, 166, 202, 243, 250], "ζ = 1/4*": [17, 20, 22, 41, 41, 53, 65, 66, 81, 94, 103, 115, 119, 137, 151, 161, 163, 167, 202, 243, 251], "ζ = 3/8*": [23, 28, 31, 37, 38, 53, 65, 66, 78, 96, 103, 114, 118, 137, 152, 161, 163, 167, 201, 243, 251], "ζ = 1/2": [26, 32, 33, 34, 39, 52, 66, 67, 77, 97, 103, 113, 118, 137, 152, 161, 163, 166, 201, 243, 251]}}, "density_of_states": {"bin_width_cm-1": 20, "percent_of_modes": [1, 8, 14, 11, 13, 14, 10, 7, 6, 4, 3, 7, 3]}, "mean_frequency_cm-1": 114, "mean_frequency_by_element_cm-1": {"Ga": 156, "Te": 98}, "debye_temperature_of_the_mean_frequency_K": 219, "widest_gap_cm-1": 18, "branch_groups": [{"branches": 19, "range_cm-1": [0, 210], "kinetic_energy_percent": {"Te": 76, "Ga": 24}}, {"branches": 2, "range_cm-1": [228, 253], "kinetic_energy_percent": {"Ga": 73, "Te": 27}}], "zero_point_energy_meV_per_atom": 21.3, "vibrational_free_energy_meV_per_atom": {"50 K": 20, "100 K": 12, "200 K": -17, "298 K": -57, "600 K": -226, "1000 K": -509}, "vibrational_entropy_J_per_K_mol_atoms": {"50 K": 8.6, "100 K": 19.7, "200 K": 34.8, "298 K": 44.3, "600 K": 61.4, "1000 K": 74.1}, "isochoric_heat_capacity_J_per_K_mol_atoms": {"50 K": 12.4, "100 K": 19.5, "200 K": 23.3, "298 K": 24.2, "600 K": 24.7, "1000 K": 24.9}, "isochoric_specific_heat_at_298_K_J_per_g_K": 0.218, "mean_on_site_force_constant_N_per_m": {"Ga": 120, "Te": 90}, "rms_displacement_along_one_axis_at_298_K_Å": {"Ga": 0.129, "Te": 0.129}, "rms_displacement_along_one_axis_at_0_K_Å": {"Ga": 0.048, "Te": 0.043}, "rms_displacement_by_axis_at_298_K_Å": {"Ga": {"a": 0.132, "b": 0.12, "c": 0.142}, "Te": {"a": 0.135, "b": 0.12, "c": 0.136}}}, "ground_state": {"method": "r²SCAN+rVV10", "program": "dft", "energy_above_hull_meV_per_atom": 7, "magnetic_order": "none"}, "notes_on_the_results": {"notes": ["The optical frequencies at Γ are without the shift of the longitudinal modes, which takes none above the highest.", "The zone's boundary is listed only where a wave doubles the cell. The softest mode there has 80% of its kinetic energy on Te and 20% on Ga, and moves the atoms mostly along b. Te moves furthest.", "The remaining notes are on the crystal's structure and ground state.", "The crystal lies 7 meV per atom above another structure of this formula, one from the Materials Project in space group I4/m."]}, "run_times": {"this_property": ["r²SCAN+rVV10 single point, 135 runs: from 9 s (7 atoms, 288 k-points) to 2.6 min (28 atoms, 72 k-points) on 16 vCPUs, summing to 2.2 h.", "r²SCAN DFPT permittivity and Born charges with their ground state (7 atoms, 108 k-points, 375-point k-mesh for the density and further k-points of its own for the field's response): 70 s on 16 vCPUs (AMD EPYC).", "phonopy, phonon spectrum and thermal properties from given force constants (7 atoms): 4 s on 4 vCPUs (AMD EPYC).", "phonopy, phonon density of states from given force constants (7 atoms): 3 s on 4 vCPUs (AMD EPYC).", "phonopy, phonon dispersion from given force constants (7 atoms): 2 s on 4 vCPUs (AMD EPYC).", "Together these used 36 vCPU-hours."]}}